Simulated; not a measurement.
{"material": "Ir(111) on SiO₂(111) (α-cristobalite structure)", "family": "metal films on oxides and halides", "design": {"metal": "Ir(111)", "substrate": "cristobalite-SiO2(111)"}, "interface": "Ir(111) on SiO₂(111) (α-cristobalite structure)", "metal_structure": "fcc", "model": "A clean film on a clean face, at 0 K. It is strained to a common cell with at least six of its atoms to a layer, and never to a smaller one or a multiple of that, even where the two lattices match, so it usually meets the face at many different sites. The work of adhesion is the work to part them, or twice the metal's surface energy if that is less. The contact angle follows from it by the Young–Dupré equation.", "method": "r²SCAN+rVV10 with PAW, in the DFT code. The learned potential PET-MAD searched for the face's reconstruction and the film's placing, and DFT relaxed the lowest that it found, with the ceramic's lower half held and the film's outer layers rigid. There is no dipole correction. The film was laid on two reconstructions. The first is from a search of the face's smallest cell, and the second is the lowest that fits this cell from further searches, of larger cells too. The work is counted from the more stable interface, which is the second, to the lower of the two bare slabs and of the two free films. The structures, the distances and the work before the sides relax are that interface's. Each material's crystal, the ceramic's surface energy and the metal's were calculated once beforehand, and aren't among this design's timed runs. The crystals are from the DFT code, and a surface energy whose method isn't given above is from the DFT code.", "check_against_measurements": {"summary": "The work of adhesion was compared with published wetting, mostly read at second hand (Harding 1970, Ogino 1973, Li 1992, Gladkikh 2015, and others). Nearly all is of liquid drops, whose works were divided by 0.78, the median ratio of the liquids' measured tensions to the calculated surface energies. On 46 pairs, changes were 0.73 J/m² off, against 0.84 for predicting none, but changes of substrate alone were no better than predicting none, and Fe, Co and Ni on silica came out about 1 J/m² too low. So the least change is supported only for a change of metal. A single contact angle, fitted to all pairs, does better, at 0.60. Pairs that reacted in the laboratory were left out, though some are allowed here, such as Ti on MgO. The angle was not scored, and the height and the barrier are unchecked. Three pairs that were found later, on Y₂O₃ and BaTiO₃, were missed by 0.4 to 0.6 J/m², and leave those figures nearly as they are. Only 16 of the listed crystals were compared, so the rest are unchecked, as are films of Sb, Bi and compounds.", "properties": {"work of adhesion": {"bar": "missed, with an error in a change of 0.73 J/m² where at most 0.45 was allowed, and 73% of signs right where 80% were needed", "least_change_taken_as_resolved": "0.8 J/m²"}}, "failed": {"a work of adhesion's change between two substrates": "an error in a change of 0.68 J/m², against a bar of 0.45 and 0.60 for predicting no change"}}, "caution": "Some of these results are doubtful; see the notes after them.", "work_of_adhesion_J_per_m2": 0.28, "work_to_part_J_per_m2": 0.28, "work_to_part_before_sides_relax_J_per_m2": 0.29, "work_to_part_by_PET_MAD_J_per_m2": 0.08, "given_back_as_sides_relax_J_per_m2": {"film": 0.0, "ceramic": 0.0}, "contact_angle_degrees": 154, "metal_surface_energy_J_per_m2": 2.91, "ceramic_surface_energy_mean_of_both_faces_J_per_m2": null, "first_layer_above_highest_ceramic_atom_angstrom": null, "first_layer_to_nearest_ceramic_atom": null, "in_the_top_angstrom_of_a_cell_of_the_bare_face": "6 O and 4 Si, over the 2 cells that the film spans, for the reconstruction under the film", "area_angstrom2": 105.0, "film_principal_strains": [0.0112, -0.0403], "angle_as_laid_between_film_shortest_in_plane_bond_and_face_shortest_repeat_degrees": 20.1, "k_mesh": [4, 2, 1], "electron_barrier_with_HSE06_edges_eV": 3.71, "ceramic_HSE06_gap_on_its_mesh_eV": 7.63, "barrier_range_over_the_middle_atoms_eV": 0.47, "barrier_definition": "The bulk's HSE06 conduction edge, lined up on the electrostatic potential at the slab's middle atoms, less the slab's r²SCAN+rVV10 Fermi level. The range is the span of those atoms' line-ups. That span is between single sites of a thin, relaxed slab, and isn't the mean's error. In 173 test designs the innermost atoms alone moved the mean by at most about 0.25 eV.", "crystals": ["SiO₂ is indexed in P41212, with a = 4.897 Å, c = 6.746 Å, as DFT relaxed it. It started from the Crystallography Open Database's entry 9009686, which PET-MAD relaxed first."], "structure_relaxed_by_PET_MAD": {"cell_angstrom": [[6.925, 0.0, 0.0], [0.0, 15.165, 0.0], [0.0, 0.0, 32.369]], "elements": ["Si", "Si", "O", "O", "O", "O", "O", "O", "Si", "Si", "O", "O", "O", "O", "O", "O", "Si", "Si", "O", "O", "Si", "Si", "O", "O", "Si", "Si", "O", "O", "O", "O", "O", "O", "Si", "Si", "O", "O", "O", "O", "O", "O", "Si", "Si", "O", "O", "Si", "Si", "O", "O", "Si", "Si", "O", "O", "O", "O", "O", "O", "Si", "Si", "O", "O", "O", "O", "O", "O", "Si", "Si", "O", "O", "Si", "Si", "O", "O", "Si", "Si", "O", "O", "O", "O", "O", "O", "Si", "Si", "O", "O", "O", "O", "O", "O", "Si", "Si", "O", "O", "Si", "Si", "O", "O", "Ir", "Ir", "Ir", "Ir", "Ir", "Ir", "Ir", "Ir", "Ir", "Ir", "Ir", "Ir", "Ir", "Ir", "Ir", "Ir", "Ir", "Ir", "Ir", "Ir", "Ir", "Ir", "Ir", "Ir", "Ir", "Ir", "Ir", "Ir", "Ir", "Ir", "Ir", "Ir", "Ir", "Ir", "Ir", "Ir", "Ir", "Ir", "Ir", "Ir", "Ir", "Ir", "Ir", "Ir", "Ir", "Ir", "Ir", "Ir", "Ir", "Ir", "Ir", "Ir", "Ir", "Ir", "Ir", "Ir", "Ir", "Ir", "Ir", "Ir", "Ir", "Ir", "Ir", "Ir", "Ir", "Ir", "Ir", "Ir"], "positions_angstrom": [[4.87, 2.553, 6.587], [1.407, 10.136, 6.587], [4.514, 3.784, 5.529], [1.052, 11.367, 5.529], [6.15, 6.009, 5.5], [2.687, 13.591, 5.5], [5.914, 1.303, 6.311], [2.451, 8.885, 6.311], [4.799, 5.378, 5.773], [1.336, 12.96, 5.773], [3.436, 1.876, 6.882], [6.899, 9.458, 6.882], [5.54, 3.483, 7.754], [2.077, 11.066, 7.754], [3.511, 6.26, 6.253], [0.048, 13.843, 6.253], [3.191, 7.64, 7.12], [6.654, 0.058, 7.12], [1.288, 3.142, 7.768], [4.75, 10.724, 7.768], [2.195, 1.812, 7.914], [5.657, 9.394, 7.914], [1.179, 0.565, 7.672], [4.642, 8.147, 7.672], [0.019, 3.789, 8.517], [3.481, 11.372, 8.517], [0.3, 5.366, 8.651], [3.763, 12.949, 8.651], [2.214, 7.22, 8.347], [5.677, 14.802, 8.347], [2.909, 1.812, 9.36], [6.372, 9.394, 9.36], [1.39, 6.3, 9.413], [4.853, 13.882, 9.413], [6.722, 3.077, 9.958], [3.26, 10.66, 9.958], [2.387, 5.367, 10.265], [5.85, 12.949, 10.265], [0.516, 7.231, 10.412], [3.979, 14.813, 10.412], [3.456, 1.141, 10.718], [6.918, 8.723, 10.718], [4.715, 4.555, 10.861], [1.253, 12.137, 10.861], [5.622, 3.244, 11.119], [2.16, 10.826, 11.119], [4.715, 1.932, 11.377], [1.253, 9.515, 11.377], [3.463, 5.339, 11.508], [0.0, 12.921, 11.508], [3.956, 6.811, 11.922], [0.486, 14.397, 11.92], [2.319, 1.102, 11.819], [5.783, 8.684, 11.822], [6.332, 3.447, 12.582], [2.865, 11.027, 12.586], [1.427, 0.204, 12.783], [4.892, 7.786, 12.786], [2.634, 4.713, 12.754], [6.103, 12.288, 12.754], [5.783, 6.929, 13.854], [2.318, 14.505, 13.844], [0.556, 1.274, 13.573], [4.012, 8.852, 13.571], [6.821, 2.687, 13.916], [3.355, 10.265, 13.919], [2.103, 6.178, 15.036], [5.572, 13.752, 15.03], [2.286, 4.683, 14.33], [5.752, 12.255, 14.329], [1.006, 3.706, 14.594], [4.47, 11.281, 14.593], [5.784, 7.073, 15.472], [2.323, 14.651, 15.461], [3.37, 0.718, 15.824], [6.831, 8.304, 15.842], [5.595, 2.194, 14.896], [2.135, 9.772, 14.907], [3.665, 4.154, 15.01], [0.202, 11.718, 15.013], [4.735, 1.605, 16.149], [1.273, 9.187, 16.162], [5.782, 5.5, 16.096], [2.322, 13.078, 16.084], [5.551, 0.441, 16.98], [2.086, 8.024, 16.997], [4.599, 3.01, 17.05], [1.148, 10.595, 17.063], [4.452, 4.52, 16.388], [0.995, 12.099, 16.384], [0.865, 0.007, 15.934], [4.324, 7.594, 15.941], [2.942, 6.832, 16.306], [6.409, 14.41, 16.298], [3.406, 5.521, 17.209], [6.875, 13.1, 17.2], [6.594, 12.219, 20.266], [11.078, 11.323, 20.265], [8.635, 10.43, 20.254], [7.003, 14.896, 20.273], [11.484, 13.999, 20.273], [9.043, 13.107, 20.264], [7.41, 17.569, 20.268], [4.966, 16.677, 20.269], [9.448, 15.782, 20.262], [7.817, 20.246, 20.271], [5.377, 19.348, 20.267], [9.854, 18.46, 20.272], [8.227, 22.917, 20.256], [5.782, 22.033, 20.261], [10.266, 21.129, 20.247], [6.191, 24.704, 20.264], [10.671, 23.814, 20.265], [8.098, 11.9, 22.462], [5.654, 11.008, 22.461], [10.132, 10.115, 22.462], [8.505, 14.575, 22.466], [6.06, 13.685, 22.468], [10.541, 12.791, 22.466], [8.912, 17.25, 22.465], [6.468, 16.36, 22.467], [10.948, 15.468, 22.466], [9.32, 19.928, 22.462], [6.876, 19.035, 22.469], [11.357, 18.143, 22.467], [9.729, 22.6, 22.457], [7.284, 21.714, 22.462], [4.84, 20.82, 22.46], [7.691, 24.388, 22.462], [5.246, 23.496, 22.462], [9.599, 11.577, 24.655], [7.155, 10.685, 24.655], [4.71, 9.793, 24.655], [10.006, 14.253, 24.655], [7.562, 13.361, 24.655], [5.118, 12.469, 24.655], [10.414, 16.929, 24.655], [7.97, 16.037, 24.655], [5.525, 15.145, 24.655], [10.821, 19.606, 24.655], [8.377, 18.714, 24.655], [5.933, 17.821, 24.655], [11.228, 22.282, 24.655], [8.784, 21.39, 24.655], [6.34, 20.498, 24.655], [9.192, 24.066, 24.655], [6.747, 23.174, 24.655], [6.612, 12.172, 26.869], [11.093, 11.28, 26.869], [8.648, 10.388, 26.869], [7.019, 14.848, 26.869], [11.5, 13.956, 26.869], [9.056, 13.064, 26.869], [7.426, 17.524, 26.869], [4.982, 16.632, 26.869], [9.463, 15.74, 26.869], [7.834, 20.2, 26.869], [5.39, 19.308, 26.869], [9.87, 18.416, 26.869], [8.241, 22.876, 26.869], [5.797, 21.984, 26.869], [10.278, 21.092, 26.869], [6.204, 24.661, 26.869], [10.685, 23.768, 26.869]]}, "structure_relaxed_by_DFT": {"cell_angstrom": [[6.925, 0.0, 0.0], [0.0, 15.165, 0.0], [0.0, 0.0, 32.369]], "elements": ["Si", "Si", "O", "O", "O", "O", "O", "O", "Si", "Si", "O", "O", "O", "O", "O", "O", "Si", "Si", "O", "O", "Si", "Si", "O", "O", "Si", "Si", "O", "O", "O", "O", "O", "O", "Si", "Si", "O", "O", "O", "O", "O", "O", "Si", "Si", "O", "O", "Si", "Si", "O", "O", "Si", "Si", "O", "O", "O", "O", "O", "O", "Si", "Si", "O", "O", "O", "O", "O", "O", "Si", "Si", "O", "O", "Si", "Si", "O", "O", "Si", "Si", "O", "O", "O", "O", "O", "O", "Si", "Si", "O", "O", "O", "O", "O", "O", "Si", "Si", "O", "O", "Si", "Si", "O", "O", "Ir", "Ir", "Ir", "Ir", "Ir", "Ir", "Ir", "Ir", "Ir", "Ir", "Ir", "Ir", "Ir", "Ir", "Ir", "Ir", "Ir", "Ir", "Ir", "Ir", "Ir", "Ir", "Ir", "Ir", "Ir", "Ir", "Ir", "Ir", "Ir", "Ir", "Ir", "Ir", "Ir", "Ir", "Ir", "Ir", "Ir", "Ir", "Ir", "Ir", "Ir", "Ir", "Ir", "Ir", "Ir", "Ir", "Ir", "Ir", "Ir", "Ir", "Ir", "Ir", "Ir", "Ir", "Ir", "Ir", "Ir", "Ir", "Ir", "Ir", "Ir", "Ir", "Ir", "Ir", "Ir", "Ir", "Ir", "Ir"], "positions_angstrom": [[4.87, 2.553, 6.587], [1.407, 10.136, 6.587], [4.514, 3.784, 5.529], [1.052, 11.367, 5.529], [6.15, 6.009, 5.5], [2.687, 13.591, 5.5], [5.914, 1.303, 6.311], [2.451, 8.885, 6.311], [4.799, 5.378, 5.773], [1.336, 12.96, 5.773], [3.436, 1.876, 6.882], [6.899, 9.458, 6.882], [5.54, 3.483, 7.754], [2.077, 11.066, 7.754], [3.511, 6.26, 6.253], [0.048, 13.843, 6.253], [3.191, 7.64, 7.12], [6.654, 0.058, 7.12], [1.288, 3.142, 7.768], [4.75, 10.724, 7.768], [2.195, 1.812, 7.914], [5.657, 9.394, 7.914], [1.179, 0.565, 7.672], [4.642, 8.147, 7.672], [0.019, 3.789, 8.517], [3.481, 11.372, 8.517], [0.3, 5.366, 8.651], [3.763, 12.949, 8.651], [2.214, 7.22, 8.347], [5.677, 14.802, 8.347], [2.909, 1.812, 9.36], [6.372, 9.394, 9.36], [1.39, 6.3, 9.413], [4.853, 13.882, 9.413], [6.722, 3.077, 9.958], [3.26, 10.66, 9.958], [2.387, 5.367, 10.265], [5.85, 12.949, 10.265], [0.516, 7.231, 10.412], [3.979, 14.813, 10.412], [3.456, 1.141, 10.718], [6.918, 8.723, 10.718], [4.715, 4.555, 10.861], [1.253, 12.137, 10.861], [5.622, 3.244, 11.119], [2.16, 10.826, 11.119], [4.715, 1.932, 11.377], [1.253, 9.515, 11.377], [3.463, 5.339, 11.508], [0.0, 12.921, 11.508], [3.948, 6.818, 11.9], [0.48, 14.402, 11.902], [2.313, 1.098, 11.809], [5.777, 8.681, 11.811], [6.336, 3.452, 12.572], [2.87, 11.033, 12.575], [1.42, 0.202, 12.783], [4.884, 7.784, 12.783], [2.642, 4.699, 12.744], [6.109, 12.274, 12.742], [5.768, 6.921, 13.839], [2.304, 14.498, 13.835], [0.539, 1.272, 13.552], [3.996, 8.851, 13.548], [6.816, 2.687, 13.915], [3.352, 10.266, 13.916], [2.103, 6.174, 15.009], [5.571, 13.749, 15.002], [2.289, 4.676, 14.327], [5.756, 12.249, 14.325], [1.008, 3.7, 14.58], [4.473, 11.275, 14.579], [5.78, 7.064, 15.466], [2.32, 14.642, 15.462], [3.366, 0.715, 15.797], [6.829, 8.3, 15.805], [5.592, 2.193, 14.88], [2.132, 9.771, 14.888], [3.666, 4.144, 14.996], [0.205, 11.71, 14.995], [4.731, 1.6, 16.141], [1.27, 9.182, 16.149], [5.776, 5.49, 16.072], [2.317, 13.068, 16.067], [5.547, 0.434, 16.953], [2.083, 8.017, 16.967], [4.597, 3.005, 17.027], [1.145, 10.587, 17.037], [4.448, 4.515, 16.381], [0.989, 12.092, 16.377], [0.857, 0.001, 15.911], [4.317, 7.59, 15.913], [2.939, 6.825, 16.29], [6.403, 14.402, 16.285], [3.399, 5.516, 17.18], [6.861, 13.089, 17.17], [6.593, 12.224, 20.24], [11.076, 11.33, 20.234], [8.631, 10.438, 20.236], [7.005, 14.899, 20.248], [11.482, 14.006, 20.241], [9.041, 13.117, 20.239], [7.41, 17.574, 20.238], [4.967, 16.679, 20.246], [9.447, 15.789, 20.235], [7.815, 20.248, 20.236], [5.376, 19.355, 20.244], [9.853, 18.461, 20.242], [8.223, 22.926, 20.237], [5.782, 22.034, 20.232], [10.263, 21.138, 20.239], [6.185, 24.709, 20.235], [10.67, 23.82, 20.235], [8.102, 11.893, 22.432], [5.658, 11.0, 22.43], [10.138, 10.108, 22.431], [8.51, 14.568, 22.437], [6.064, 13.678, 22.436], [10.547, 12.782, 22.436], [8.917, 17.243, 22.434], [6.472, 16.354, 22.437], [10.953, 15.461, 22.435], [9.323, 19.921, 22.431], [6.881, 19.027, 22.437], [11.36, 18.138, 22.436], [9.732, 22.597, 22.428], [7.288, 21.704, 22.432], [4.844, 20.814, 22.432], [7.694, 24.381, 22.431], [5.25, 23.487, 22.433], [9.602, 11.577, 24.631], [7.158, 10.684, 24.631], [4.713, 9.792, 24.631], [10.009, 14.253, 24.631], [7.565, 13.361, 24.631], [5.121, 12.469, 24.631], [10.417, 16.929, 24.631], [7.972, 16.037, 24.631], [5.528, 15.145, 24.631], [10.824, 19.605, 24.631], [8.38, 18.713, 24.631], [5.936, 17.821, 24.631], [11.231, 22.281, 24.631], [8.787, 21.389, 24.631], [6.343, 20.497, 24.631], [9.194, 24.066, 24.631], [6.75, 23.173, 24.631], [6.614, 12.171, 26.844], [11.096, 11.279, 26.844], [8.651, 10.387, 26.844], [7.022, 14.848, 26.844], [11.503, 13.955, 26.844], [9.059, 13.063, 26.844], [7.429, 17.524, 26.844], [4.985, 16.632, 26.844], [9.466, 15.74, 26.844], [7.836, 20.2, 26.844], [5.392, 19.308, 26.844], [9.873, 18.416, 26.844], [8.244, 22.876, 26.844], [5.8, 21.984, 26.844], [10.281, 21.092, 26.844], [6.207, 24.66, 26.844], [10.688, 23.768, 26.844]]}, "notes_on_the_results": {"warnings": ["The face's reconstructions come from short searches, so the film or the bare face may prefer yet another.", "The film lies far from the ceramic, and its relaxation tested each atom's force but not the net pull on the film. So it may lie a little high, which would make the work to part a little low."], "why_null": "Values of ceramic_surface_energy_mean_of_both_faces_J_per_m2, first_layer_above_highest_ceramic_atom_angstrom and first_layer_to_nearest_ceramic_atom that aren't known to be sound are left out."}, "run_times": ["search of a film's placings with PET-MAD (164 atoms): 173 s on 16 vCPUs (AMD EPYC).", "r²SCAN+rVV10 relaxation of a slab, 5 runs (68 to 164 atoms): 41 to 524 s each on 16 vCPUs (AMD EPYC).", "r²SCAN+rVV10 single point of a bare slab, 2 runs (96 atoms): 37 to 44 s each on 16 vCPUs (AMD EPYC).", "r²SCAN+rVV10 single point of a bare film in the DFT code, 2 runs (68 atoms): 125 to 204 s each on 16 vCPUs (AMD EPYC, Intel Xeon).", "r²SCAN+rVV10 single point of a joined cell, 2 runs (164 atoms): 160 to 174 s each on 16 vCPUs (AMD EPYC).", "r²SCAN+rVV10 single point of a crystal (12 atoms): 11 s on 16 vCPUs (Intel Xeon).", "HSE06 single point of a crystal (12 atoms): 13 s on 16 vCPUs (AMD EPYC).", "search of a film's placings with PET-MAD (164 atoms): 115 s on 16 vCPUs (AMD EPYC).", "r²SCAN+rVV10 relaxation of a joined cell (164 atoms): 325 s on 16 vCPUs (AMD EPYC).", "r²SCAN+rVV10 relaxation of a bare slab, 2 runs (96 atoms): 72 to 110 s each on 16 vCPUs (AMD EPYC).", "r²SCAN+rVV10 relaxation of a bare film in the DFT code, 2 runs (68 atoms): 137 to 140 s each on 16 vCPUs (AMD EPYC)."]}